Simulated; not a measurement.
{"formula": "Y2Fe3B6", "space_group": "Cmmm", "property": "relaxed structure and formation energy", "method": {"name": "r²SCAN", "program": "dft", "known_error": "On magnetic metals in our tests, it missed measured formation enthalpies by 0.08 eV per atom and volumes by 2% on average. Its competing phases and elements may have used any of our builds. Put on one zero, their energies agreed within 0.13 meV per atom in nine of ten, but about one magnetic run in fifty ended in another state."}, "notes": ["A learned potential took the relaxation's first steps, and DFT finished it. No distortion of lower symmetry was looked for, except any that an order of spins or orbitals brings, so the crystal may be unstable against one.", "The hull is built from a list of measured and predicted phases of these elements, in the same method. Most of those were relaxed by a learned potential and then loosely by DFT, which in a few left the potential's cell as it was.", "In our tests the cohesive energies of 22 transition metals missed by 0.4 eV per atom on average, and a compound carries its elements' errors in proportion.", "The states at the Fermi level are averaged over about 0.1 eV.", "A label such as Fe1 counts that element's sites, in the structure's order.", "The formation energy is relative to hcp Y (ferromagnetic in r²SCAN, unlike the real metal; the moments lower that metal by about 40 meV per Y atom), ferromagnetic bcc Fe and α-rhombohedral B.", "Our list of phases has no other structure of this formula, so none was compared.", "r²SCAN puts the magnetic metals Cr, Fe and Co too low in energy beside many of their compounds, so one that has been made can seem unstable, most of all where that element is among its competing phases. In our tests, the formation energies of CoSb, Co₂P, Zr₂Co, HfCo₂, FeGe, FeSi and Cr₃Si lay about 0.1 to 0.2 eV per atom above measured ones, but those of Pt's alloys with Cr or Fe (CrPt₃, FePt, FePt₃ and Fe₃Pt) lay about as far below.", "r²SCAN can give a metal moments that are too large, or that the real one lacks, and can choose the wrong order."], "structure": {"cell": {"a": 7.62, "b": 8.949, "c": 3.481}, "sites": [["Y", "4i", 0, 0.2151, 0], ["Fe", "2c", 0.5, 0, 0.5], ["Fe", "4g", 0.292, 0, 0], ["B", "4h", 0.1195, 0, 0.5], ["B", "8q", 0.2345, 0.3469, 0.5]], "relaxed_in": "r²SCAN", "before_relaxation": {"source": "a calculated one from the Alexandria database", "space_group": "Cmmm", "cell": {"a": 7.546, "b": 8.884, "c": 3.509}, "sites": [["Y", "4i", 0, 0.2144, 0], ["Fe", "2c", 0.5, 0, 0.5], ["Fe", "4g", 0.2929, 0, 0], ["B", "4h", 0.1193, 0, 0.5], ["B", "8q", 0.2334, 0.3475, 0.5]]}}, "values": {"formation_energy_eV_per_atom": -0.468, "energy_above_hull_meV_per_atom": 29, "cohesive_energy_eV_per_atom": 5.87, "band_gap_eV": 0.0, "states_at_fermi_level_per_eV_per_atom": 0.3, "unenhanced_sommerfeld_coefficient_mJ_per_K2_per_mol_of_atoms": 0.71, "density_g_per_cm3": 5.74, "volume_Å3_per_atom": 10.79, "magnetic_order": "antiferromagnetic", "kind_of_order_is_decided_in_this_method": true, "net_moment_μB_per_formula_unit": 0.0, "dimensions_of_bonding": 3, "is_polar": false, "nearest_neighbours_Å": {"B–B": 1.75, "Fe–B": 2.18, "Y–B": 2.73}, "neighbours": {"Y": "12 B (4 at 2.73, 4 at 2.75 and 4 at 2.76 Å), 6 Fe (2 at 2.94, 2 at 3.00 and 2 at 3.09 Å) and 2 Y at 3.48 Å", "Fe1": "4 B at 2.25 Å, 4 Fe at 2.35 Å and 4 Y at 3.09 Å [2 more B at 2.90 Å]", "Fe2": "6 B (2 at 2.18 and 4 at 2.22 Å), 2 Fe at 2.35 Å and 4 Y (2 at 2.94 and 2 at 3.00 Å)", "B1": "3 B (2 at 1.76 and 1 at 1.82 Å), 2 Fe at 2.18 Å and 4 Y at 2.75 Å", "B2": "2 B at 1.75 and 1.76 Å (133° apart), 3 Fe (2 at 2.22 and 1 at 2.25 Å) and 4 Y (2 at 2.73 and 2 at 2.76 Å)"}, "lowest_mixture_of_other_formulas": [{"formula": "Y2B5", "space_group": "P2_1/c", "share_of_atoms": 0.424, "formation_energy_eV_per_atom": -0.668, "structure_is_by_analogy": true}, {"formula": "YFeB4", "space_group": "Pbam", "share_of_atoms": 0.364, "formation_energy_eV_per_atom": -0.586, "structure_is_from": "the Materials Project"}, {"formula": "Fe", "share_of_atoms": 0.212}], "energy_above_that_mixture_meV_per_atom": 29}, "run_times": {"relaxation_and_ground_state": ["The learned potential PET-OMat, first guess at the structure, which DFT may not use (11 atoms): 10 s on 4 vCPUs (AMD EPYC).", "r²SCAN single point, 7 runs (11 atoms): from 8 s (72 k-points, spin-polarised) to 24 s (384 k-points, spin-polarised, light settings) on 4 vCPUs (AMD EPYC), summing to 1.9 min.", "r²SCAN single point, 19 runs (spin-polarised): from 6 s (11 atoms, 384 k-points, light settings) to 32 s (22 atoms, 378 k-points) on 16 vCPUs (AMD EPYC), summing to 5.1 min.", "r²SCAN relaxation, 3 runs (spin-polarised, 7 steps): from 16 s (11 atoms, 336 k-points) to 28 s (22 atoms, 168 k-points) on 16 vCPUs (AMD EPYC), summing to 69 s.", "r²SCAN single point with band energies (22 atoms, 378 k-points, bands at 270 k-points, spin-polarised): 43 s on 16 vCPUs (AMD EPYC).", "Together these used 2.0 vCPU-hours."]}}